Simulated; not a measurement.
{"formula": "CrPt2Si3", "space_group": "Pmc2_1", "property": "relaxed structure and formation energy", "method": {"name": "r²SCAN", "program": "our DFT code", "known_error": "On magnetic metals in our tests, it missed measured formation enthalpies by 0.08 eV per atom and volumes by 2% on average. Its competing phases and elements may have used any of our builds. Put on one zero, their energies agreed within 0.13 meV per atom in nine of ten, but about one magnetic run in fifty ended in another state."}, "notes": ["A learned potential took the relaxation's first steps, and DFT finished it. No distortion of lower symmetry was looked for, except any that an order of spins or orbitals brings, so the crystal may be unstable against one.", "The values with spin–orbit coupling rest on a further run, with no atom moved and the spins started along c. All the others leave it out. In our tests on six compounds, our DFT code and VASP differed by 0.01 eV per atom on average in the coupling's effect on the formation energy.", "The hull is built from a list of measured and predicted phases of these elements, in the same method. Most of those were relaxed by a learned potential and then loosely by DFT, which in a few left the potential's cell as it was.", "In our tests the cohesive energies of 22 transition metals missed by 0.4 eV per atom on average, and a compound carries its elements' errors in proportion.", "The states at the Fermi level are averaged over about 0.1 eV.", "A label such as Pt1 counts that element's sites, in the structure's order.", "The formation energy is relative to antiferromagnetic bcc Cr, fcc Pt and diamond Si.", "Our list of phases has no other structure of this formula, so none was compared.", "r²SCAN puts the magnetic metals Cr, Fe and Co too low in energy beside many of their compounds, so one that has been made can seem unstable, most of all where that element is among its competing phases. In our tests, the formation energies of CoSb, Co₂P, Zr₂Co, HfCo₂, FeGe, FeSi and Cr₃Si lay about 0.1 to 0.2 eV per atom above measured ones, but those of Pt's alloys with Cr or Fe (CrPt₃, FePt, FePt₃ and Fe₃Pt) lay about as far below.", "r²SCAN can give a metal moments that are too large, or that the real one lacks, and can choose the wrong order."], "values": {"formation_energy_eV_per_atom": -0.514, "energy_above_hull_meV_per_atom": 25, "cohesive_energy_eV_per_atom": 5.32, "band_gap_eV": 0.0, "states_at_fermi_level_per_eV_per_atom": 0.12, "unenhanced_sommerfeld_coefficient_mJ_per_K2_per_mol_of_atoms": 0.28, "density_g_per_cm3": 10.48, "volume_Å3_per_atom": 13.9, "magnetic_order": "antiferromagnetic", "kind_of_order_is_decided_in_this_method": true, "net_moment_μB_per_formula_unit": 0.0, "formation_energy_with_spin_orbit_eV_per_atom": -0.498, "band_gap_with_spin_orbit_eV": 0.0, "states_at_fermi_level_with_spin_orbit_per_eV_per_atom": 0.12, "dimensions_of_bonding": 3, "is_polar": true, "nearest_neighbours_Å": {"Pt–Si": 2.38, "Cr–Si": 2.44}, "neighbours": {"Cr": "7 Si at 2.44 to 2.48 Å and 3 Pt (1 at 2.78, 1 at 2.83 and 1 at 2.85 Å)", "Pt1": "5 Si (1 at 2.38, 2 at 2.42 and 2 at 2.53 Å), 3 Cr (1 at 2.78, 1 at 2.83 and 1 at 2.85 Å) and 2 Pt at 2.93 Å", "Pt2": "6 Si at 2.42 to 2.69 Å and 4 Pt (2 at 2.78 and 2 at 2.93 Å)", "Si1": "5 Pt (1 at 2.38, 2 at 2.42 and 2 at 2.69 Å), 1 Cr at 2.48 Å and 2 Si at 2.64 Å", "Si2": "2 Pt at 2.42 Å, 4 Cr (2 at 2.44 and 2 at 2.47 Å) and 3 Si (2 at 2.85 and 1 at 2.87 Å)", "Si3": "2 Cr at 2.45 Å, 4 Pt (1 at 2.47, 2 at 2.53 and 1 at 2.55 Å) and 3 Si (2 at 2.64 and 1 at 2.87 Å)"}, "shortest_distances_of_other_pairs_Å": {"Cr–Cr": 3.34}, "lowest_mixture_of_other_formulas": [{"formula": "PtSi", "space_group": "Pnma", "share_of_atoms": 0.667, "formation_energy_eV_per_atom": -0.69, "structure_is_from": "the Materials Project"}, {"formula": "Cr5Si3", "space_group": "P6_3/mcm", "share_of_atoms": 0.191, "formation_energy_eV_per_atom": -0.216, "structure_is_by_analogy": true}, {"formula": "CrSi2", "space_group": "I4/mmm", "share_of_atoms": 0.143, "formation_energy_eV_per_atom": -0.267, "structure_is_from": "the Materials Project"}], "energy_above_that_mixture_meV_per_atom": 25}, "structure": {"cell": {"a": 3.424, "b": 8.981, "c": 5.424}, "sites": [["Cr", "2a", 0, 0.1081, 0], ["Pt", "2a", 0, 0.2015, 0.4976], ["Pt", "2b", 0.5, 0.4663, 0.5014], ["Si", "2a", 0, 0.3671, 0.1558], ["Si", "2b", 0.5, 0.0482, 0.3119], ["Si", "2b", 0.5, 0.2711, 0.8221]], "relaxed_in": "r²SCAN", "before_relaxation": {"source": "a guess, made by putting other elements into another crystal's structure, and relaxing or resizing it with learned potentials", "space_group": "Pmc2_1", "cell": {"a": 3.382, "b": 9.047, "c": 5.448}, "sites": [["Cr", "2a", 0, 0.1069, 0], ["Pt", "2a", 0, 0.2045, 0.4989], ["Pt", "2b", 0.5, 0.4684, 0.5016], ["Si", "2a", 0, 0.3644, 0.1542], ["Si", "2b", 0.5, 0.0497, 0.3126], ["Si", "2b", 0.5, 0.2715, 0.8221]]}}, "notes_on_the_results": {"notes": ["The Cr₅Si₃ in the mixture lies 29 meV per atom below a measured form, which is in space group I4/mcm (COD 1527284).", "The CrSi₂ in the mixture lies 21 meV per atom below a measured form, which is in space group P6_422 (COD 1532201).", "The relaxed crystal is itself among the listed phases, one built by analogy with a form of MoPt₂Si₃.", "Its electrons could fill whole bands, but these overlap the next by at least 0.97 eV."]}, "run_times": {"relaxation_and_ground_state": ["The learned potential PET-OMat, first guess at the structure, which DFT may not use (12 atoms): 14 s on 4 vCPUs (AMD EPYC).", "Our DFT code, r²SCAN single point, 7 runs (12 atoms): from 16 s (240 k-points, light settings) to 41 s (240 k-points, spin-polarised, light settings) on 4 vCPUs (AMD EPYC), summing to 2.7 min.", "Our DFT code, r²SCAN single point, 19 runs (spin-polarised): from 11 s (12 atoms, 288 k-points, light settings) to 54 s (24 atoms, 144 k-points, light settings) on 16 vCPUs (AMD EPYC), summing to 9.1 min.", "Our DFT code, r²SCAN relaxation, 10 runs (spin-polarised): from 22 s (12 atoms, 210 k-points, 5 steps) to 83 s (24 atoms, 96 k-points, 8 steps) on 16 vCPUs (AMD EPYC), summing to 7.5 min.", "Our DFT code, r²SCAN single point with band energies (24 atoms, 280 k-points, bands at 150 k-points, spin-polarised): 1.8 min on 16 vCPUs (AMD EPYC).", "Our DFT code, r²SCAN single point with density of states (24 atoms, 64 k-points, 512-point k-mesh for the density of states, spin-polarised): 55 s on 16 vCPUs (AMD EPYC).", "Our DFT code, r²SCAN+SOC single point with density of states (24 atoms, 64 k-points, 512-point k-mesh for the density of states): 1.7 min on 16 vCPUs (AMD EPYC).", "Together these used 5.8 vCPU-hours."]}}